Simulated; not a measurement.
{"formula": "KEu2Cd2Sb3", "space_group": "Pnma", "property": "Bader charges", "method": {"name": "r²SCAN+rVV10, with Bader's analysis of the density", "program": "our DFT code", "known_error": "In our tests on over 100 crystals, our DFT code's and VASP's mean charges of an element differed by 0.01 e in the median, and by about 0.3 e at most, in perchlorates, where our DFT code's match a calculation with all the electrons."}, "notes": ["Sites are numbered by element in the order of the structure's list, and are given only where an element's atoms differ by 0.05 e or more.", "A Bader charge is not an oxidation state: in a salt it's usually smaller, and in an alloy it also counts how the atoms share the space.", "Our own script averages the atoms' charges, and gives any maximum of the density on a bond between two like atoms of a non-metal or metalloid to those atoms.", "Electrons between the atoms, as in an electride, count as an atom's unless the density has a maximum there.", "The values leave out spin–orbit coupling.", "The remaining notes are on the crystal's structure and ground state.", "r²SCAN can make the volume of a compound of divalent Eu 5% too small."], "caution": "The crystal's structure or ground state is in some doubt; see the notes after the results.", "values": {"mean_charges_e": {"K": 0.75, "Eu": 1.32, "Cd": 0.13, "Sb": -1.22}, "charges_of_unlike_sites_e": {"Sb1": -1.33, "Sb2": -1.07, "Sb3": -1.24}, "mean_basin_volumes_Å3": {"K": 21.6, "Eu": 22.4, "Cd": 24.0, "Sb": 42.1}}, "structure": {"cell": {"a": 12.456, "b": 4.818, "c": 16.058}, "sites": [["K", "4c", 0.0905, 0.25, 0.0402], ["Eu", "4c", 0.1391, 0.25, 0.7761], ["Eu", "4c", 0.4005, 0.25, 0.9213], ["Cd", "4c", 0.1254, 0.25, 0.2767], ["Cd", "4c", 0.1984, 0.25, 0.5719], ["Sb", "4c", 0.2894, 0.25, 0.408], ["Sb", "4c", 0.3822, 0.25, 0.6867], ["Sb", "4c", 0.4192, 0.25, 0.1255]], "relaxed_in": "r²SCAN+rVV10", "starting_structure": "a calculated one from the Materials Project"}, "ground_state": {"method": "r²SCAN+rVV10", "program": "our DFT code", "energy_above_hull_meV_per_atom": 0, "magnetic_order": "ferromagnetic", "kind_of_order_is_decided_in_this_method": false}, "notes_on_the_results": {"notes": ["The remaining notes are on the crystal's structure and ground state.", "The magnetic order is undecided, since the lowest states are too close to rank with confidence.", "r²SCAN puts europium's filled 4f states too high, which often closes a gap, and then makes its magnetic order unreliable. In that functional the crystal's electrons nearly fill whole bands, so the real one may well be a semiconductor.", "Spin–orbit coupling takes the ground state's density of states at the Fermi level from 0.11 to 0.38 per eV per atom.", "r²SCAN+rVV10 can choose the wrong magnetic order in a metal."]}, "run_times": {"this_property": ["Our DFT code, r²SCAN+rVV10 single point with Bader charges (32 atoms, 96 k-points, spin-polarised): 4.9 min on 16 vCPUs (AMD EPYC)."]}}